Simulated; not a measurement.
{"formula": "Ti3W3B4", "space_group": "Amm2", "property": "Bader charges", "method": {"name": "r²SCAN, with Bader's analysis of the density", "program": "our DFT code", "known_error": "In our tests on over 100 crystals, our DFT code's and VASP's mean charges of an element differed by 0.01 e in the median, and by about 0.3 e at most, in perchlorates, where our DFT code's match a calculation with all the electrons."}, "notes": ["Sites are numbered by element in the order of the structure's list, and are given only where an element's atoms differ by 0.05 e or more.", "A Bader charge is not an oxidation state: in a salt it's usually smaller, and in an alloy it also counts how the atoms share the space.", "Our own script averages the atoms' charges, and gives any maximum of the density on a bond between two like atoms of a non-metal or metalloid to those atoms.", "Electrons between the atoms, as in an electride, count as an atom's unless the density has a maximum there.", "The values leave out spin–orbit coupling."], "values": {"mean_charges_e": {"Ti": 1.27, "W": 0.33, "B": -1.2}, "charges_of_unlike_sites_e": {"Ti1": 1.3, "Ti2": 1.25, "W1": 0.42, "W2": 0.29, "B1": -1.23, "B2": -1.12, "B3": -1.22}, "mean_basin_volumes_Å3": {"Ti": 9.1, "W": 15.1, "B": 10.1}}, "structure": {"cell": {"a": 3.157, "b": 8.402, "c": 8.518}, "sites": [["Ti", "2a", 0, 0, 0], ["Ti", "4e", 0.5, 0.248, 0.0756], ["W", "2a", 0, 0, 0.647], ["W", "4d", 0, 0.1765, 0.3266], ["B", "2b", 0.5, 0, 0.2171], ["B", "2b", 0.5, 0, 0.437], ["B", "4e", 0.5, 0.1095, 0.824]], "relaxed_in": "r²SCAN", "starting_structure": "a calculated one from the Alexandria database"}, "ground_state": {"method": "r²SCAN", "program": "our DFT code", "energy_above_hull_meV_per_atom": 48, "magnetic_order": "none"}, "run_times": {"this_property": ["Our DFT code, r²SCAN single point with Bader charges (10 atoms, 800 k-points): 54 s on 4 vCPUs (AMD EPYC)."]}}